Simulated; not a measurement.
{"formula": "Mg3Au4Ga", "space_group": "P4/mmm", "property": "Bader charges", "method": {"name": "r²SCAN, with Bader's analysis of the density", "program": "our DFT code", "known_error": "In our tests on over 100 crystals, our DFT code's and VASP's mean charges of an element differed by 0.01 e in the median, and by about 0.3 e at most, in perchlorates, where our DFT code's match a calculation with all the electrons."}, "notes": ["A Bader charge is not an oxidation state: in a salt it's usually smaller, and in an alloy it also counts how the atoms share the space.", "Our own script averages the atoms' charges, and gives any maximum of the density on a bond between two like atoms of a non-metal or metalloid to those atoms.", "Electrons between the atoms, as in an electride, count as an atom's unless the density has a maximum there.", "The values leave out spin–orbit coupling."], "values": {"mean_charges_e": {"Mg": 1.63, "Au": -1.34, "Ga": 0.48}, "mean_basin_volumes_Å3": {"Mg": 5.6, "Au": 26.7, "Ga": 14.2}}, "structure": {"cell": {"a": 4.548, "c": 6.672}, "sites": [["Mg", "1a", 0, 0, 0], ["Mg", "1b", 0, 0, 0.5], ["Mg", "1c", 0.5, 0.5, 0], ["Au", "4i", 0, 0.5, 0.2545], ["Ga", "1d", 0.5, 0.5, 0.5]], "relaxed_in": "r²SCAN", "starting_structure": "a calculated one from the Alexandria database"}, "ground_state": {"method": "r²SCAN", "program": "our DFT code", "energy_above_hull_meV_per_atom": 31, "magnetic_order": "none"}, "run_times": {"this_property": ["Our DFT code, r²SCAN single point with Bader charges (8 atoms, 640 k-points): 20 s on 4 vCPUs (AMD EPYC)."]}}